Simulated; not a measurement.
{"formula": "Tl2Cd3F8", "space_group": "C2/m", "property": "spin–orbit splittings at the band edges", "method": {"name": "r²SCAN with spin–orbit coupling", "program": "dft", "known_error": "In our tests on 11 semiconductors with no atom heavier than tellurium, r²SCAN's split-off energies were typically 5% under the measured ones (in Carrier and Wei, arXiv:cond-mat/0403409), while its gaps are usually too narrow, and its spin splittings have had only one test against measurement (Sakano et al., arXiv:1205.3005)."}, "notes": ["The bands, and so the gap, were made self-consistent with spin–orbit coupling, with no atom moved.", "The crystal has an inversion, which with time reversal keeps every level twofold, so no band's spins are split.", "Coordinates of k are in the reciprocal axes of the conventional cell.", "The remaining notes are on the crystal's structure and ground state.", "Without spin–orbit coupling, the gap in r²SCAN of a halide of Tl or Pb is typically about 10% too narrow."], "structure": {"cell": {"a": 12.924, "b": 6.943, "c": 5.921, "beta": 110.24}, "sites": [["Tl", "4i", 0.2849, 0, 0.8376], ["Cd", "2a", 0, 0, 0], ["Cd", "4h", 0, 0.257, 0.5], ["F", "4i", 0.0898, 0, 0.4055], ["F", "4i", 0.3975, 0, 0.5438], ["F", "8j", 0.097, 0.2209, 0.8888]], "relaxed_in": "r²SCAN", "starting_structure": "a calculated one from the Alexandria database"}, "values": {"r²SCAN_gap_without_the_coupling_eV": 3.52, "r²SCAN_gap_with_the_coupling_eV": 3.46, "valence_top_at": "near k = (0.44, 0.02, 0.27)", "conduction_bottom_at": "zone-boundary point k = (1, 0, 0)", "valence_spin_splitting_meV": 0, "valence_spin_splitting_coefficient_α_eV_Å": 0, "conduction_spin_splitting_meV": 0, "conduction_spin_splitting_coefficient_α_eV_Å": 0}, "ground_state": {"method": "r²SCAN", "program": "dft", "energy_above_hull_meV_per_atom": 51, "magnetic_order": "none"}, "notes_on_the_results": {"notes": ["Without the coupling, neither edge is a threefold level that lies clear of the other bands, so no split-off energy is given."]}, "run_times": {"this_property": ["r²SCAN+SOC single point with band energies (13 atoms, 48 k-points, with a search for the band edges over many further k-points): 15 s on 16 vCPUs (Intel Xeon)."]}}